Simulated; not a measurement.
{"formula": "SrY2S4", "space_group": "I-42d", "property": "relaxed structure and formation energy", "method": {"name": "r²SCAN", "program": "dft", "known_error": "On compounds other than oxides and halides in our tests, it missed measured formation enthalpies by 0.06 eV per atom and volumes by 1.6% on average. Its competing phases and elements may have used any of our builds. Put on one zero, their energies agreed within 0.13 meV per atom in nine of ten, but about one magnetic run in fifty ended in another state."}, "notes": ["A learned potential took the relaxation's first steps, and DFT finished it. No distortion of lower symmetry was looked for, except any that an order of spins or orbitals brings, so the crystal may be unstable against one.", "The hull is built from a list of measured and predicted phases of these elements, in the same method. Most of those were relaxed by a learned potential and then loosely by DFT, which in a few left the potential's cell as it was.", "In our tests the cohesive energies of 22 transition metals missed by 0.4 eV per atom on average, and a compound carries its elements' errors in proportion.", "The formation energy is relative to fcc Sr (ferromagnetic in r²SCAN, unlike the real metal; the moments lower that metal by about 8 meV per Sr atom), hcp Y (ferromagnetic in r²SCAN, unlike the real metal; the moments lower that metal by about 40 meV per Y atom) and orthorhombic S₈.", "The relaxed crystal is itself among the listed phases, one from the Materials Project.", "The gap in r²SCAN is typically 20 to 30% too narrow, by our tests."], "values": {"formation_energy_eV_per_atom": -2.381, "energy_above_hull_meV_per_atom": 80, "cohesive_energy_eV_per_atom": 5.5, "band_gap_eV": 2.6, "gap_is_direct": true, "least_direct_gap_eV": 2.6, "density_g_per_cm3": 4.21, "volume_Å3_per_atom": 22.19, "magnetic_order": "none", "dimensions_of_bonding": 3, "is_polar": false, "nearest_neighbours_Å": {"Y–S": 2.74, "Sr–S": 2.9}, "neighbours": {"Sr": "8 S (4 at 2.90 and 4 at 3.14 Å)", "Y": "8 S at 2.74 to 3.20 Å", "S": "4 Y at 2.74 to 3.20 Å and 2 Sr at 2.90 and 3.14 Å"}, "shortest_distances_of_other_pairs_Å": {"Y–Y": 3.95, "Sr–Y": 3.97}, "lowest_mixture_of_other_formulas": [{"formula": "Y2S3", "space_group": "Ia-3", "share_of_atoms": 0.714, "formation_energy_eV_per_atom": -2.408, "structure_is_by_analogy": true}, {"formula": "SrS", "space_group": "Fm-3m", "share_of_atoms": 0.286, "formation_energy_eV_per_atom": -2.464, "structure_is_from": "the Materials Project"}], "energy_above_that_mixture_meV_per_atom": 43}, "measured": ["Measured on SrY2S4 (orthorhombic, Pnma): band gap 3.1 eV.", "Measured on SrY2S4 (Th3P4 type, I-43d): density 4.25 g/cm³ (X-ray density).", "Measured on SrY2S4 (Th3P4 type, I-43d): density 4.2 g/cm³ (pycnometer)."], "structure": {"cell": {"a": 8.539, "c": 8.522}, "sites": [["Sr", "4a", 0, 0, 0], ["Y", "8d", 0.3848, 0.25, 0.125], ["S", "16e", 0.0709, 0.1744, 0.3162]], "relaxed_in": "r²SCAN", "before_relaxation": {"source": "a calculated one from the Alexandria database", "space_group": "I-42d", "cell": {"a": 8.554, "c": 8.56}, "sites": [["Sr", "4a", 0, 0, 0], ["Y", "8d", 0.3862, 0.25, 0.125], ["S", "16e", 0.0712, 0.1738, 0.3162]]}}, "notes_on_the_results": {"notes": ["Through its 8 S, Sr shares faces with 8 Y, edges with 4 Sr, and corners with 8 Y. Through its 8 S, Y shares faces with 4 Sr and 4 Y, edges with 4 Y, and corners with 4 Sr and 4 Y.", "The crystal lies 80 meV per atom above another structure of this formula, one from the Materials Project in space group Pnma. That structure has a formation energy of −2.462 eV per atom and 24.6 Å³ per atom, and is listed with 28 atoms in its primitive cell. On its own mesh of k-points, that structure's gap is 2.2 eV in r²SCAN. The Materials Project or the COD lists a sample in that space group.", "The Y₂S₃ in the mixture lies 9 meV per atom below a measured form, which is in space group P2_1/m (COD 4030479).", "No moments survive from a start with parallel spins.", "The band gap is direct, at Γ."]}, "run_times": {"relaxation_and_ground_state": ["The learned potential PET-MAD, first guess at the structure, which DFT may not use (14 atoms): 15 s on 4 vCPUs (AMD EPYC).", "r²SCAN single point, 2 runs (14 atoms): 12 s (3×3×3 k-mesh, spin-polarised) and 12 s (5×5×5 k-mesh) on 4 vCPUs (Intel Xeon).", "r²SCAN relaxation (14 atoms, 3×3×3 k-mesh, 4 steps): 11 s on 4 vCPUs (Intel Xeon).", "r²SCAN single point with band energies, 2 runs (14 atoms, 3×3×3 k-mesh): 10 s (bands at 6 k-points) and 21 s (bands at 37 k-points) on 4 vCPUs (Intel Xeon).", "Together these used 5.4 vCPU-minutes."]}}